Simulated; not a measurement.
{"formula": "Cs2KLuCl6", "space_group": "Fm-3m", "property": "Bader charges", "method": {"name": "r²SCAN+rVV10, with Bader's analysis of the density", "program": "our DFT code", "known_error": "In our tests on over 100 crystals, our DFT code's and VASP's mean charges of an element differed by 0.01 e in the median, and by about 0.3 e at most, in perchlorates, where our DFT code's match a calculation with all the electrons."}, "notes": ["A Bader charge is not an oxidation state: in a salt it's usually smaller, and in an alloy it also counts how the atoms share the space.", "Our own script averages the atoms' charges, and gives any maximum of the density on a bond between two like atoms of a non-metal or metalloid to those atoms.", "The remaining notes are on the crystal's structure and ground state.", "The gap of a halide in r²SCAN+rVV10 is typically 25 to 35% too narrow, by our tests."], "values": {"mean_charges_e": {"Cs": 0.9, "K": 0.84, "Lu": 2.13, "Cl": -0.79}, "mean_basin_volumes_Å3": {"Cs": 41.7, "K": 18.7, "Lu": 12.9, "Cl": 35.5}}, "structure": {"cell": {"a": 10.971}, "sites": [["Cs", "8c", 0.25, 0.25, 0.25], ["K", "4a", 0, 0, 0], ["Lu", "4b", 0.5, 0.5, 0.5], ["Cl", "24e", 0.2664, 0, 0]], "relaxed_in": "r²SCAN+rVV10", "starting_structure": "a calculated one from the Materials Project"}, "ground_state": {"method": "r²SCAN+rVV10", "program": "our DFT code", "energy_above_hull_meV_per_atom": 6, "magnetic_order": "none"}, "run_times": {"this_property": ["Our DFT code, r²SCAN+rVV10 single point with Bader charges (10 atoms, 5×5×5 k-mesh): 18 s on 4 vCPUs (Intel Xeon)."]}}